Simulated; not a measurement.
{"material": "amorphous SiO₂/largely crystalline HfO₂ with an oxide layer of 75% Ca and 25% Sn", "family": "dipole layers between amorphous silica and largely crystalline hafnia", "design": {"dopant": "Sn", "codopant": "Ca", "share": 75}, "added_cations_1e14_per_cm2": {"Ca": 5.44, "Sn": 1.81}, "method": "Learned potentials made this structure. NEP89 quenched the two films, and PET-MAD relaxed them, and then, with every mass set to 25 u, melted the middle of the stack at 5000 K, held it at 3200 K for 4.5 ps, cooled it to 1400 K in 9 ps and then to 100 K, and relaxed it. r²SCAN at 500 eV (PAW, Γ point, dipole correction) then relaxed it for up to 12 steps, towards 0.12 eV/Å. Atoms tagged 0 stayed where the potentials put them, and those tagged 2 moved as one body. The undoped stacks' and crystalline oxides' values were calculated beforehand in the DFT code, with the same PAW files. A threshold shift is the vacuum step of a blank, which is the same stack with a layer of HfO₂, less this stack's.", "check_against_measurements": "This method missed its check: for six elements, differences between mean shifts were 0.32 V off, where 0.25 was allowed and predicting no change gives 0.44. That supports a large change's direction, and not its size. The other quantities are unchecked. No measured shift was compared for Ca. No measured shift was compared for Sn.", "limits": "There is no silicon channel, gate metal or fixed charge, and the layer was put at the interface by hand. The potentials have no explicit long-range electrostatics. PET-MAD's energies favour large dipoles more than r²SCAN's do, so it probably exaggerates differences between layers. The slab's free faces can set its gap. The melt's height is fixed by an assumed volume for each oxide, which the added thickness mostly repeats.", "note": "This is one small glass. Its step scatters from glass to glass by 0.6 to 1.2 V, depending on the layer, so only the mean of many is a prediction. A state's shares are as the DFT code divides it among the atoms, and another division would give other shares.", "zero_of_the_shifts": "The blank only adds HfO₂ to HfO₂, which should shift nothing, yet its vacuum step lies 0.26 ± 0.05 V from that of the stack with no layer, for an unknown cause. So the zero of these shifts is unsure by about that much, and those from the blank were mostly more negative than the measured ones.", "threshold_shift_of_all_cells_V": {"mean": -0.666, "standard_error": 0.08, "cells": 123, "mean_from_the_stack_with_no_layer": -0.394}, "r2SCAN": {"vacuum_step_hafnia_less_silica_eV": -0.995, "slab_gap_eV": 3.525, "highest_filled_state_shares": {"O": 0.94, "Si": 0.0, "Hf": 0.05, "Ca": 0.01, "Sn": 0.0}, "lowest_empty_state_shares": {"O": 0.56, "Si": 0.03, "Hf": 0.09, "Ca": 0.07, "Sn": 0.25}, "threshold_shift_V": -0.695, "largest_force_left_eV_per_angstrom": 0.922, "dopants": {"Ca": {"effective_coordination_number": 4.9, "oxygen_bond_angstrom": 2.355, "share_of_its_oxygens_on_Si": 0.56, "share_of_its_oxygens_on_Hf": 0.56}, "Sn": {"effective_coordination_number": 5.22, "oxygen_bond_angstrom": 2.076, "share_of_its_oxygens_on_Si": 0.27, "share_of_its_oxygens_on_Hf": 0.73}}, "Si_O_Si_bridges": 42, "oxygens_on_one_Si": 12, "O_O_bonds": 0}, "structure_from_the_learned_potentials": {"cell_angstrom": [10.5, 10.5, 29.0], "elements": "O O O O O O O O O Si O O Si Si O Si Si Si O O O O O O O Si O O O O O Si O O O O O O O O O O Si Si Si O Si O O O Si O O O Si Si O O Si Si Si O Si O Si Si O O Si O Si Si O Hf O O O O O O O Hf Hf O O O Hf Hf O Hf O O O Hf Hf O Hf O O O Hf O O O O O O Hf O O O O Hf O O Hf O Hf Hf O O O O Hf O Hf O O O O O Hf O Hf Hf O Hf Hf O Hf O Hf O O O Ca O O Ca O Ca Sn O O O O O Sn Ca O Ca Ca", "tags": "100100010010101110101101110110001101111000110010000000101110111110110000222121121221112121122211111112121211212221111122122112111222221221222122111111111111111111", "positions_angstrom": [[2.847, 1.889, 10.484], [7.977, 2.748, 6.999], [0.426, 9.484, 7.581], [0.974, 1.592, 12.819], [2.584, 2.646, 5.871], [4.185, 0.449, 6.332], [9.515, 9.741, 5.394], [1.723, 5.591, 10.075], [2.039, 4.202, 7.898], [7.746, 1.691, 8.194], [10.26, 9.754, 12.256], [6.371, 1.012, 7.738], [2.203, 0.72, 9.572], [0.568, 9.525, 5.955], [0.276, 4.086, 14.59], [5.242, 4.827, 9.691], [1.824, 6.575, 11.378], [9.56, 9.828, 8.369], [5.174, 0.626, 10.598], [1.297, 8.131, 5.457], [8.264, 6.337, 10.21], [3.106, 9.867, 9.718], [8.597, 4.931, 5.757], [9.536, 7.296, 12.031], [7.7, 2.375, 9.669], [4.828, 10.124, 15.784], [0.085, 3.268, 6.369], [5.454, 7.193, 13.18], [5.475, 5.711, 11.068], [8.351, 9.051, 7.613], [9.152, 0.88, 8.199], [5.559, 10.349, 6.99], [4.402, 2.56, 12.471], [1.237, 5.841, 12.66], [2.138, 6.81, 7.633], [0.742, 0.564, 10.236], [9.476, 9.108, 9.833], [7.031, 2.861, 12.189], [4.927, 0.528, 17.138], [9.245, 4.48, 8.341], [2.243, 1.184, 8.024], [7.773, 6.522, 7.708], [8.689, 5.861, 11.706], [3.359, 7.286, 16.34], [9.147, 3.828, 6.833], [1.614, 5.299, 5.574], [4.386, 2.098, 10.929], [8.038, 7.598, 5.372], [1.598, 0.23, 5.622], [6.657, 4.666, 8.968], [1.607, 3.85, 6.379], [4.051, 5.562, 8.891], [10.165, 6.702, 6.737], [6.602, 9.758, 5.851], [8.252, 2.799, 11.158], [1.216, 6.734, 6.298], [9.063, 4.257, 11.32], [2.233, 6.548, 15.404], [4.719, 9.685, 9.787], [2.69, 1.112, 6.454], [4.921, 7.179, 11.691], [1.155, 7.98, 10.883], [10.182, 8.546, 11.166], [5.267, 8.486, 10.745], [0.113, 0.806, 11.776], [8.066, 5.465, 8.889], [4.876, 3.299, 9.985], [9.191, 1.549, 11.557], [8.619, 6.443, 6.336], [5.19, 9.317, 8.222], [2.451, 5.576, 8.646], [8.099, 9.102, 6.002], [5.504, 3.871, 21.811], [4.035, 7.371, 23.198], [2.739, 2.124, 23.573], [4.03, 5.398, 19.482], [5.181, 9.121, 23.624], [5.44, 7.382, 18.89], [8.026, 4.604, 15.291], [8.034, 3.872, 21.621], [9.911, 1.301, 16.217], [6.621, 5.621, 22.102], [1.37, 2.124, 22.098], [1.448, 2.206, 19.948], [0.287, 0.181, 18.772], [7.356, 6.876, 17.311], [1.371, 9.123, 22.096], [0.383, 2.105, 17.999], [10.432, 2.121, 23.625], [2.41, 0.274, 19.416], [1.457, 5.878, 19.967], [2.74, 9.126, 23.571], [2.738, 5.627, 23.572], [4.034, 0.371, 23.201], [7.984, 3.668, 19.583], [9.264, 2.15, 19.253], [5.494, 5.434, 18.076], [0.069, 6.375, 16.874], [7.202, 4.206, 17.828], [3.959, 9.492, 19.461], [1.382, 4.744, 16.147], [2.784, 7.373, 21.614], [1.574, 8.764, 19.922], [5.179, 5.62, 23.624], [2.229, 1.163, 17.458], [7.989, 5.624, 23.578], [6.785, 5.513, 19.99], [3.533, 7.541, 19.636], [0.254, 3.874, 21.812], [6.735, 2.255, 20.03], [0.255, 7.373, 21.811], [10.433, 9.123, 23.624], [9.285, 7.372, 23.204], [7.059, 9.25, 20.036], [6.33, 9.738, 15.238], [3.085, 3.568, 19.456], [3.882, 1.767, 19.562], [8.348, 10.408, 15.876], [4.033, 3.87, 23.202], [8.035, 0.373, 21.619], [9.204, 5.808, 19.068], [7.991, 2.124, 23.579], [8.036, 7.372, 21.62], [0.433, 7.122, 18.874], [2.566, 7.394, 17.812], [6.622, 2.123, 22.104], [2.817, 3.5, 15.324], [8.947, 8.688, 15.163], [7.913, 0.003, 17.817], [2.784, 0.373, 21.615], [5.506, 0.373, 21.812], [9.287, 0.371, 23.202], [0.256, 0.373, 21.808], [1.37, 5.624, 22.098], [8.707, 5.44, 17.029], [5.181, 2.122, 23.628], [6.622, 9.122, 22.101], [8.916, 10.456, 19.506], [5.508, 7.372, 21.81], [9.284, 3.872, 23.205], [7.99, 9.125, 23.576], [7.536, 7.38, 19.382], [2.782, 3.873, 21.617], [10.432, 5.623, 23.626], [3.34, 7.01, 11.638], [0.151, 7.26, 14.224], [9.969, 3.739, 16.995], [4.236, 0.853, 14.844], [6.055, 1.1, 13.267], [4.454, 3.589, 17.702], [2.015, 3.428, 13.084], [9.196, 2.953, 15.163], [7.843, 1.539, 14.668], [7.8, 5.87, 13.008], [1.768, 3.792, 17.888], [9.37, 8.433, 19.22], [3.874, 8.786, 15.869], [3.717, 2.13, 16.496], [6.918, 7.48, 14.81], [4.659, 6.308, 16.424], [6.039, 4.593, 13.141], [5.675, 0.428, 19.206]]}, "structure_after_r2SCAN": {"cell_angstrom": [10.5, 10.5, 29.0], "elements": "O O O O O O O O O Si O O Si Si O Si Si Si O O O O O O O Si O O O O O Si O O O O O O O O O O Si Si Si O Si O O O Si O O O Si Si O O Si Si Si O Si O Si Si O O Si O Si Si O Hf O O O O O O O Hf Hf O O O Hf Hf O Hf O O O Hf Hf O Hf O O O Hf O O O O O O Hf O O O O Hf O O Hf O Hf Hf O O O O Hf O Hf O O O O O Hf O Hf Hf O Hf Hf O Hf O Hf O O O Ca O O Ca O Ca Sn O O O O O Sn Ca O Ca Ca", "tags": "100100010010101110101101110110001101111000110010000000101110111110110000222121121221112121122211111112121211212221111122122112111222221221222122111111111111111111", "positions_angstrom": [[2.887, 1.828, 10.536], [7.977, 2.748, 6.999], [0.426, 9.484, 7.581], [0.672, 1.542, 12.922], [2.584, 2.646, 5.871], [4.185, 0.449, 6.332], [9.515, 9.741, 5.394], [1.691, 5.593, 10.035], [2.039, 4.202, 7.898], [7.746, 1.691, 8.194], [10.152, 9.673, 12.236], [6.371, 1.012, 7.738], [2.223, 0.692, 9.577], [0.568, 9.525, 5.955], [0.681, 3.797, 14.378], [5.235, 4.79, 9.672], [1.867, 6.535, 11.349], [9.56, 9.828, 8.369], [5.233, 0.566, 10.547], [1.297, 8.131, 5.457], [8.231, 6.282, 10.239], [3.122, 9.843, 9.718], [8.597, 4.931, 5.757], [9.576, 7.13, 12.019], [7.646, 2.4, 9.631], [5.2, 9.432, 15.401], [0.085, 3.268, 6.369], [5.541, 7.129, 13.135], [5.446, 5.606, 11.08], [8.351, 9.051, 7.613], [9.152, 0.88, 8.199], [5.559, 10.349, 6.99], [4.504, 2.455, 12.437], [1.348, 5.65, 12.548], [2.138, 6.81, 7.633], [0.786, 0.545, 10.296], [9.52, 9.05, 9.818], [7.056, 2.753, 12.16], [5.251, -0.173, 16.756], [9.245, 4.48, 8.341], [2.243, 1.184, 8.024], [7.773, 6.522, 7.708], [8.69, 5.739, 11.704], [3.895, 6.479, 15.951], [9.147, 3.828, 6.833], [1.614, 5.299, 5.574], [4.469, 2.03, 10.894], [8.038, 7.598, 5.372], [1.598, 0.23, 5.622], [6.657, 4.666, 8.968], [1.607, 3.85, 6.379], [4.051, 5.562, 8.891], [10.165, 6.702, 6.737], [6.602, 9.758, 5.851], [8.246, 2.756, 11.107], [1.216, 6.734, 6.298], [9.106, 4.166, 11.258], [2.741, 5.777, 15.037], [4.734, 9.627, 9.781], [2.69, 1.112, 6.454], [4.962, 7.109, 11.679], [1.168, 7.95, 10.938], [10.16, 8.429, 11.184], [5.295, 8.419, 10.707], [-0.009, 0.692, 11.744], [8.066, 5.465, 8.889], [4.857, 3.25, 9.928], [9.118, 1.428, 11.376], [8.619, 6.443, 6.336], [5.19, 9.317, 8.222], [2.451, 5.576, 8.646], [8.099, 9.102, 6.002], [5.849, 2.964, 21.436], [4.38, 6.464, 22.824], [3.084, 1.218, 23.199], [4.448, 4.512, 19.15], [5.526, 8.214, 23.249], [5.809, 6.502, 18.48], [8.553, 3.814, 14.864], [8.379, 2.966, 21.246], [10.35, 0.597, 15.824], [6.966, 4.714, 21.727], [1.715, 1.217, 21.724], [1.825, 1.299, 19.604], [0.628, -0.674, 18.388], [7.775, 6.027, 16.965], [1.716, 8.216, 21.722], [0.76, 1.288, 17.645], [10.777, 1.214, 23.25], [2.746, -0.612, 19.026], [1.84, 4.982, 19.599], [3.085, 8.219, 23.196], [3.083, 4.72, 23.198], [4.379, -0.536, 22.826], [8.333, 2.779, 19.209], [9.663, 1.326, 18.916], [5.889, 4.555, 17.696], [0.454, 5.67, 16.62], [7.605, 3.339, 17.417], [4.294, 8.598, 19.07], [1.846, 4.08, 15.993], [3.129, 6.466, 21.239], [1.911, 7.865, 19.542], [5.524, 4.714, 23.249], [2.559, 0.294, 17.074], [8.334, 4.717, 23.203], [7.131, 4.61, 19.598], [3.918, 6.631, 19.27], [0.599, 2.967, 21.437], [7.102, 1.355, 19.65], [0.6, 6.466, 21.436], [10.778, 8.216, 23.249], [9.63, 6.466, 22.829], [7.372, 8.368, 19.665], [6.737, 9.206, 14.91], [3.488, 2.694, 19.143], [4.243, 0.883, 19.164], [8.721, 9.801, 15.554], [4.378, 2.963, 22.827], [8.38, -0.534, 21.245], [9.554, 4.958, 18.76], [8.336, 1.218, 23.204], [8.381, 6.465, 21.245], [0.716, 6.263, 18.632], [3.113, 6.427, 17.416], [6.967, 1.216, 21.729], [3.072, 2.737, 15.03], [9.296, 8.039, 15.018], [8.247, -0.696, 17.491], [3.129, -0.534, 21.24], [5.851, -0.534, 21.437], [9.632, -0.536, 22.828], [0.601, -0.534, 21.433], [1.714, 4.717, 21.723], [9.097, 4.563, 16.648], [5.526, 1.215, 23.254], [6.967, 8.215, 21.726], [9.267, 9.632, 19.152], [5.853, 6.465, 21.436], [9.629, 2.965, 22.831], [8.335, 8.218, 23.202], [7.886, 6.511, 19.021], [3.127, 2.966, 21.242], [10.776, 4.716, 23.252], [3.371, 7.007, 11.595], [0.474, 6.618, 14.351], [10.443, 2.971, 16.658], [4.532, 0.112, 14.452], [6.363, 0.772, 13.058], [4.83, 2.782, 17.3], [2.21, 3.208, 12.827], [9.802, 2.229, 14.615], [8.295, 0.9, 14.262], [7.784, 5.641, 12.984], [2.182, 2.91, 17.619], [9.686, 7.612, 18.895], [4.382, 8.019, 15.601], [3.986, 1.35, 16.149], [7.172, 6.967, 14.735], [5.21, 5.486, 15.914], [5.955, 4.378, 13.168], [6.023, -0.466, 18.808]]}, "run_times": ["melt and quench of 2 cells with the learned potential PET-MAD, 64 runs (162 atoms): 1,901 to 6,134 s each on 4 vCPUs (AMD EPYC, Intel Xeon).", "r²SCAN relaxation, 128 runs (162 atoms): 123 to 1,045 s each on 16 vCPUs (AMD EPYC, Intel Xeon).", "HSE06 single point, 4 runs (162 atoms): 644 to 1,051 s each on 16 vCPUs (Intel Xeon)."]}